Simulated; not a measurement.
{"formula": "Ca4MgSi2N6", "space_group": "Fddd", "property": "point defect", "of": {"defect": "Mg on Ca's site", "site": ["Ca", "16g", 0.125, 0.125, 0.2876]}, "method": {"name": "HSE06 supercell at one k-point, with the atoms held where r²SCAN left them after a search in PBEsol, and corrected for its size", "program": "VASP 6.6.1, with our DFT code for the band gap and the permittivities, and pydefect 0.10.1 for the correction"}, "notes": ["An electron that might trap itself beside it wasn't sought. Only the nearest neighbours are listed, so longer bonds may be left out.", "The remaining notes are on the crystal's structure and ground state.", "The gap in r²SCAN is typically 20 to 30% too narrow, by our tests."], "caution": "Some of these results are doubtful; see the notes after them.", "values": {"host_band_gap_eV": 3.65, "stable_charges": null, "transition_levels": [{"charges": "+1/0", "above_valence_band_eV": null, "below_conduction_band_eV": null}]}, "structure": {"origin_choice": 2, "cell": {"a": 7.559, "b": 9.624, "c": 19.273}, "sites": [["Ca", "16g", 0.125, 0.125, 0.2876], ["Ca", "16g", 0.125, 0.125, 0.4729], ["Mg", "8a", 0.125, 0.125, 0.125], ["Si", "16e", 0.4682, 0.125, 0.125], ["N", "16f", 0.125, 0.4852, 0.125], ["N", "32h", 0.0884, 0.371, 0.4481]], "relaxed_in": "r²SCAN", "starting_structure": "a guess, made by putting other elements into another crystal's structure, and relaxing or resizing it with learned potentials"}, "ground_state": {"method": "r²SCAN", "program": "our DFT code", "energy_above_hull_meV_per_atom": 0, "magnetic_order": "none"}, "notes_on_the_results": {"notes": ["Charges from +2 to −2 were calculated, in a supercell of 78 atoms whose images lie 9.6 Å apart. There, at one mean-value k-point, away from Γ, VASP relaxed 16 defect structures with PBEsol, and then, with r²SCAN, the best at each charge that the defect held. A relaxation stops, often at its first step in the second functional, once it is predicted to gain under 4 meV more in the first or 8 meV in the second, and that gain is counted. One that runs out of steps may have up to 50 meV left. The size correction (after Kumagai and Oba) uses a static permittivity of 13 to 35 by axis. Of two sites it is on the one that is lowest at a charge of 0, by 0.24 eV in PBEsol. Its other charges were started only there, and on another site its levels may differ.", "VASP then ran HSE06 on two of the defect's structures and on the perfect cell, with the atoms held. Those are the states that were stable in r²SCAN or might become so, and the hybrid hasn't tested any other charge. The valence-band top is the perfect cell's highest level, moved by r²SCAN's step from its k-point to the true top, and the gap of 3.6 eV is HSE06's by our DFT code.", "The study in r²SCAN has these doubts. A hole traps itself beside it by 0.23 eV, and in the perfect crystal by perhaps 0.16 eV, so the defect hardly binds it, and the energy and levels at a charge of +1 aren't counted. The hybrid ran only on its structures, so a level beside a charge of +1 isn't settled here either.", "A carrier is widely spread in the hybrid. In so small a cell its exchange with itself and the size correction then make its level too deep, so that isn't settled.", "As the Fermi level rises through the gap, the defect's charge seems to go from +1 to 0. (+1/0) isn't settled, and came out 0.03 eV above the valence-band top and 3.62 eV below the conduction-band bottom. No negative state was found to be stable in the gap.", "Counting from the valence-band top, the study from r²SCAN's energies, in the same gap, has (+1/0) at 0.23 eV. That study's energy at a charge of +1 isn't plain r²SCAN's, whose self-interaction tends to spread a carrier. The trapped hole's energy is taken from its orbital, as calculated in the same structure without that carrier. Not all of that study's levels are settled.", "At a charge of 0, it has 4 N at 2.11 to 2.25 Å, where Ca had 6 N at 2.36 to 2.74 Å (of which 2 N are now 3.06 Å away), and lies 0.4 Å off the site. At a charge of +1, with one unpaired electron and 46% of the atoms' spin on one N, it has 4 N at 2.09 to 2.23 Å, where Ca had 6 N at 2.36 to 2.74 Å (of which 2 N are now 3.06 to 3.10 Å away), and lies 0.4 Å off the site.", "At a charge of +1 a carrier has a wide orbital, which in so small a cell gains up to 0.12 eV too much by exchange with itself, so it may be bound that much less.", "HSE06 often makes so wide a gap too narrow, by a few tenths of an eV or, in the widest, by over 2 eV, so levels may lie further from one edge or both than is given, and one just inside the true gap may be missed."], "on_the_method": {"known_error": "This sort of defect wasn't checked systematically, but donors' levels deeper than 0.1 eV were 0.3 eV from measured ones on average, and anion vacancies' 0.5 eV."}}, "run_times": {"this_property": ["Our DFT code, r²SCAN single point (26 atoms, 32 k-points): 11 s on 4 vCPUs (AMD EPYC).", "Our DFT code, HSE06 single point with band energies (26 atoms, 3×3×3 k-mesh, bands at 4 k-points): 97 s on 16 vCPUs (AMD EPYC).", "Our DFT code, r²SCAN single point with band energies (26 atoms, 63 k-points, bands at 4 k-points): 18 s on 4 vCPUs (AMD EPYC).", "Our DFT code, r²SCAN DFPT Γ-point phonons, permittivity and Born charges with their ground state (26 atoms, 32 k-points, further k-points of its own for the field's response): 43 s on 16 vCPUs (AMD EPYC).", "pydefect, finite-size charge corrections, 17 runs: 3 to 6 s each on 4 vCPUs (AMD EPYC), summing to 55 s.", "Its runs, timed or not, include those on the perfect crystal, and the semilocal search for the defect's structures."]}}